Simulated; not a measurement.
{"series": "Hf0.5Zr0.5O2 with n Sr on cation sites and n anion vacancies, in a cell of 32 formula units, stress-free", "what_changes": "the number n", "about": "These values are gathered from the members' own records, and the series may have further members that aren't given here. A pair of members is compared in the methods that have both. The methods disagree on it if two put it in opposite orders, each by more than any stated margin, and it's otherwise too close to tell if one is within that margin. Signs are counted likewise. A percentage is null where the mean size is within the margin. Agreement between methods doesn't show that they're right.", "quantities": [{"quantity": "the monoclinic (P2₁/c) phase's energy over the polar phase's, in meV per formula unit", "methods_and_checks": ["DFT, from structures that the learned potential PET-MAD proposed. Each semilocal functional has its own relaxations, and any other method is a single point on those of r²SCAN+rVV10. The nearest checks against measurements follow, for r²SCAN+rVV10. The tetragonal phase's energy over the monoclinic's at 0 K, against the heats of that change in hot HfO2 and ZrO2: 28% too high on 2 values (mark 30%); the change is 98% off. This missed our marks. Whether the dopants with which one lab found a high remanent polarisation (Y, La, Sr, Ba, Nd, Sm and Er) favour polar over monoclinic HfO2, at 6.25%, more than those with a low one (Al, Ga, In, Mg, Co and Ni): 42 of 42 pairs go the right way. This met our marks. The order within either group wasn't tested. Which way HfO2's phases move with more Y, Sr, Ba, Mg or Ce, against experiment: 5 of 6 go the right way. This met our marks. The wrong one is Mg's."], "members": [{"member": "n = 0 (Hf16Zr16O64)", "r²SCAN+rVV10": -38.9, "r²SCAN": -55.7, "PBEsol": -56.4, "LDA": -44.2, "HSE06": -65.6}, {"member": "n = 1 (Zr16Hf15SrO63)", "r²SCAN+rVV10": -25.2, "r²SCAN": -41.7, "PBEsol": -42.2, "LDA": -29.7, "HSE06": -52.4}, {"member": "n = 2 (Hf15Zr15Sr2O62)", "r²SCAN": -29.2, "PBEsol": -30.4, "LDA": -18.1, "HSE06": -39.6}, {"member": "n = 3 (Zr15Hf14Sr3O61)", "r²SCAN": -27.3, "PBEsol": -28.1, "LDA": -18.8, "HSE06": -35.3}]}, {"quantity": "the tetragonal (P4₂/nmc) phase's energy over the polar phase's, in meV per formula unit", "methods_and_checks": ["DFT, from structures that the learned potential PET-MAD proposed. Each semilocal functional has its own relaxations, and any other method is a single point on those of r²SCAN+rVV10. The nearest checks against measurements follow, for r²SCAN+rVV10. The tetragonal phase's energy over the monoclinic's at 0 K, against the heats of that change in hot HfO2 and ZrO2: 28% too high on 2 values (mark 30%); the change is 98% off. This missed our marks. Whether the dopants with which one lab found a high remanent polarisation (Y, La, Sr, Ba, Nd, Sm and Er) favour polar over monoclinic HfO2, at 6.25%, more than those with a low one (Al, Ga, In, Mg, Co and Ni): 42 of 42 pairs go the right way. This met our marks. The order within either group wasn't tested. Which way HfO2's phases move with more Y, Sr, Ba, Mg or Ce, against experiment: 5 of 6 go the right way. This met our marks. The wrong one is Mg's."], "members": [{"member": "n = 0 (Hf16Zr16O64)", "r²SCAN+rVV10": 53.9, "r²SCAN": 56.4, "PBEsol": 50.5, "LDA": 39.2, "HSE06": 54.2}, {"member": "n = 1 (Zr16Hf15SrO63)", "note": "Its own record lists a doubt. The cell that is listed as tetragonal is so only on average. It has distorted with the cell's own period, and only 52% of the Hf and Zr that could have eight bonds keep them. An undistorted tetragonal phase would lie higher.", "r²SCAN+rVV10": 36.6, "r²SCAN": 34.6, "PBEsol": 30.8, "LDA": 24.7, "HSE06": 35.1}, {"member": "n = 2 (Hf15Zr15Sr2O62)", "note": "Its own record lists a doubt. The cell that is listed as tetragonal is so only on average. It has distorted with the cell's own period, and only 44% of the Hf and Zr that could have eight bonds keep them. An undistorted tetragonal phase would lie higher.", "r²SCAN": -18.7, "PBEsol": -22.4, "LDA": -31.8, "HSE06": -22.3}, {"member": "n = 3 (Zr15Hf14Sr3O61)", "note": "In r²SCAN+rVV10 the tetragonal cell is nearer to the cubic phase than to the tetragonal one. Its own record lists a doubt. The cell that is listed as tetragonal is so only on average. It has distorted with the cell's own period, and only 66% of the Hf and Zr that could have eight bonds keep them. An undistorted tetragonal phase would lie higher.", "r²SCAN": -39.8, "PBEsol": -43.8, "LDA": -61.8, "HSE06": -40.9}]}, {"quantity": "the polar phase's gap, in eV", "methods_and_checks": ["DFT, from structures that the learned potential PET-MAD proposed. Each semilocal functional has its own relaxations, and any other method is a single point on those of r²SCAN+rVV10. The gap counts a defect's level. The nearest checks against measurements follow. The HSE06 gap, against a film of Hf0.5Zr0.5O2: 6% too high on 1 value (mark 10%). This met our marks."], "members": [{"member": "n = 0 (Hf16Zr16O64)", "r²SCAN+rVV10": 4.58, "r²SCAN": 4.58, "PBEsol": 4.03, "LDA": 4.05, "HSE06": 5.72}, {"member": "n = 1 (Zr16Hf15SrO63)", "r²SCAN+rVV10": 4.05, "r²SCAN": 4.09, "PBEsol": 3.59, "LDA": 3.56, "HSE06": 5.16}, {"member": "n = 2 (Hf15Zr15Sr2O62)", "r²SCAN+rVV10": 4.01, "r²SCAN": 4.07, "PBEsol": 3.56, "LDA": 3.52, "HSE06": 5.12}, {"member": "n = 3 (Zr15Hf14Sr3O61)", "r²SCAN+rVV10": 4.07, "r²SCAN": 4.09, "PBEsol": 3.58, "LDA": 3.58, "HSE06": 5.17}], "agreement": {"margin": 0.03, "all methods": {"on_each_member's_sign": {"agree": 4, "disagree": 0}, "on_each_pair's_order": {"agree": 3, "disagree": 0, "too_close_to_tell": 3}}, "r²SCAN against r²SCAN+rVV10": {"on_each_member's_sign": {"agree": 4, "disagree": 0}, "on_each_pair's_order": {"agree": 3, "disagree": 0, "too_close_to_tell": 3}, "mean_difference": 0.03, "mean_absolute_difference_as_percent_of_the_mean_size": 0.7, "mean_absolute_difference_in_changes_between_members_as_percent_of_their_mean_size": 11.6}, "PBEsol against r²SCAN+rVV10": {"on_each_member's_sign": {"agree": 4, "disagree": 0}, "on_each_pair's_order": {"agree": 3, "disagree": 0, "too_close_to_tell": 3}, "mean_difference": -0.487, "mean_absolute_difference_as_percent_of_the_mean_size": 11.7, "mean_absolute_difference_in_changes_between_members_as_percent_of_their_mean_size": 19.1}, "LDA against r²SCAN+rVV10": {"on_each_member's_sign": {"agree": 4, "disagree": 0}, "on_each_pair's_order": {"agree": 5, "disagree": 0, "too_close_to_tell": 1}, "mean_difference": -0.5, "mean_absolute_difference_as_percent_of_the_mean_size": 12.0, "mean_absolute_difference_in_changes_between_members_as_percent_of_their_mean_size": 6.9}, "HSE06 against r²SCAN+rVV10": {"on_each_member's_sign": {"agree": 4, "disagree": 0}, "on_each_pair's_order": {"agree": 5, "disagree": 0, "too_close_to_tell": 1}, "mean_difference": 1.11, "mean_absolute_difference_as_percent_of_the_mean_size": 26.7, "mean_absolute_difference_in_changes_between_members_as_percent_of_their_mean_size": 6.9}}}, {"quantity": "the barrier to uniform reversal by the tetragonal structure, in meV per formula unit", "methods_and_checks": ["DFT, from structures that the learned potential PET-MAD proposed. Each semilocal functional has its own relaxations, and any other method is a single point on those of r²SCAN+rVV10. A barrier is its top over the starting state, so it leaves out the larger climb from any lower structure on the way. Barriers have no measured values. The nearest checks against measurements follow, for r²SCAN+rVV10. The steepest slope of a uniform reversal's energy against its polarisation, on the route where it's least, against the coercive fields along c of (111) HfO2 films with Ce, Y or Zr: 7.7 times as large on 5 values (mark 50%). This missed our marks. Films switch by nuclei and moving walls."], "members": [{"member": "n = 0 (Hf16Zr16O64)", "r²SCAN+rVV10": 62.2, "r²SCAN": 61.1, "PBEsol": 59.2, "LDA": 56.9, "HSE06": 59.4}, {"member": "n = 1 (Zr16Hf15SrO63)", "note": "Its own record lists a doubt. In r²SCAN the band by the tetragonal structure settled on another way than in r²SCAN+rVV10, so its top (59.5 meV per formula unit) isn't counted as this route's barrier.", "r²SCAN+rVV10": 55.3, "PBEsol": 52.2, "LDA": 49.0, "HSE06": 50.7}, {"member": "n = 2 (Hf15Zr15Sr2O62)", "note": "No value, as the reversed state relaxed to a structure nearer to the tetragonal phase."}, {"member": "n = 3 (Zr15Hf14Sr3O61)", "note": "No value, as the reversed state relaxed to a structure nearer to the cubic phase."}], "agreement": {"margin": 2.0, "all methods": {"on_each_member's_sign": {"agree": 2, "disagree": 0}, "on_each_pair's_order": {"agree": 1, "disagree": 0}}, "PBEsol against r²SCAN+rVV10": {"on_each_member's_sign": {"agree": 2, "disagree": 0}, "on_each_pair's_order": {"agree": 1, "disagree": 0}, "mean_difference": -3.05, "mean_absolute_difference_as_percent_of_the_mean_size": 5.2, "mean_absolute_difference_in_changes_between_members_as_percent_of_their_mean_size": 1.4}, "LDA against r²SCAN+rVV10": {"on_each_member's_sign": {"agree": 2, "disagree": 0}, "on_each_pair's_order": {"agree": 1, "disagree": 0}, "mean_difference": -5.8, "mean_absolute_difference_as_percent_of_the_mean_size": 9.9}, "HSE06 against r²SCAN+rVV10": {"on_each_member's_sign": {"agree": 2, "disagree": 0}, "on_each_pair's_order": {"agree": 1, "disagree": 0}, "mean_difference": -3.7, "mean_absolute_difference_as_percent_of_the_mean_size": 6.3, "mean_absolute_difference_in_changes_between_members_as_percent_of_their_mean_size": 26.1}}}, {"quantity": "the barrier to uniform reversal across the cation planes, in meV per formula unit", "methods_and_checks": ["DFT, from structures that the learned potential PET-MAD proposed. Each semilocal functional has its own relaxations, and any other method is a single point on those of r²SCAN+rVV10. A barrier is its top over the starting state, so it leaves out the larger climb from any lower structure on the way. Barriers have no measured values. The nearest checks against measurements follow, for r²SCAN+rVV10. The steepest slope of a uniform reversal's energy against its polarisation, on the route where it's least, against the coercive fields along c of (111) HfO2 films with Ce, Y or Zr: 7.7 times as large on 5 values (mark 50%). This missed our marks. Films switch by nuclei and moving walls."], "members": [{"member": "n = 0 (Hf16Zr16O64)", "r²SCAN+rVV10": 148.2, "r²SCAN": 161.8, "PBEsol": 152.4, "LDA": 148.3, "HSE06": 181.5}, {"member": "n = 1 (Zr16Hf15SrO63)", "r²SCAN+rVV10": 145.7, "r²SCAN": 157.4, "PBEsol": 148.1, "LDA": 145.0, "HSE06": 174.7}, {"member": "n = 2 (Hf15Zr15Sr2O62)", "r²SCAN+rVV10": 130.5, "r²SCAN": 139.4, "PBEsol": 131.1, "LDA": 130.6, "HSE06": 153.6}, {"member": "n = 3 (Zr15Hf14Sr3O61)", "note": "No value, as the reversed state relaxed to a structure nearer to the tetragonal phase."}], "agreement": {"margin": 2.0, "all methods": {"on_each_member's_sign": {"agree": 3, "disagree": 0}, "on_each_pair's_order": {"agree": 3, "disagree": 0}}, "r²SCAN against r²SCAN+rVV10": {"on_each_member's_sign": {"agree": 3, "disagree": 0}, "on_each_pair's_order": {"agree": 3, "disagree": 0}, "mean_difference": 11.4, "mean_absolute_difference_as_percent_of_the_mean_size": 8.1, "mean_absolute_difference_in_changes_between_members_as_percent_of_their_mean_size": 26.6}, "PBEsol against r²SCAN+rVV10": {"on_each_member's_sign": {"agree": 3, "disagree": 0}, "on_each_pair's_order": {"agree": 3, "disagree": 0}, "mean_difference": 2.4, "mean_absolute_difference_as_percent_of_the_mean_size": 1.7, "mean_absolute_difference_in_changes_between_members_as_percent_of_their_mean_size": 20.3}, "LDA against r²SCAN+rVV10": {"on_each_member's_sign": {"agree": 3, "disagree": 0}, "on_each_pair's_order": {"agree": 3, "disagree": 0}, "mean_difference": -0.167, "mean_absolute_difference_as_percent_of_the_mean_size": 0.2, "mean_absolute_difference_in_changes_between_members_as_percent_of_their_mean_size": 4.5}, "HSE06 against r²SCAN+rVV10": {"on_each_member's_sign": {"agree": 3, "disagree": 0}, "on_each_pair's_order": {"agree": 3, "disagree": 0}, "mean_difference": 28.5, "mean_absolute_difference_as_percent_of_the_mean_size": 20.1, "mean_absolute_difference_in_changes_between_members_as_percent_of_their_mean_size": 57.6}}}, {"quantity": "the barrier on the lowest free path found, in meV per formula unit", "methods_and_checks": ["DFT, from structures that the learned potential PET-MAD proposed. Each semilocal functional has its own relaxations, and any other method is a single point on those of r²SCAN+rVV10. A barrier is its top over the starting state, so it leaves out the larger climb from any lower structure on the way. On a free path the rows of atoms needn't reverse in step, so its barrier depends on the cell's size. The main method is r²SCAN+rVV10. The other methods have only the saddle that is highest in the main one. Barriers have no measured values. The nearest checks against measurements follow, for r²SCAN+rVV10. The steepest slope of a uniform reversal's energy against its polarisation, on the route where it's least, against the coercive fields along c of (111) HfO2 films with Ce, Y or Zr: 7.7 times as large on 5 values (mark 50%). This missed our marks. Films switch by nuclei and moving walls."], "members": [{"member": "n = 0 (Hf16Zr16O64)", "r²SCAN+rVV10": 56.8, "r²SCAN": 61.4, "PBEsol": 56.3, "LDA": 55.9}, {"member": "n = 1 (Zr16Hf15SrO63)", "r²SCAN+rVV10": 45.4, "r²SCAN": 45.2, "PBEsol": 42.3, "LDA": 37.8, "HSE06": 41.9}, {"member": "n = 2 (Hf15Zr15Sr2O62)", "note": "Not every route had a reversed state to search towards.", "r²SCAN+rVV10": 22.6, "r²SCAN": 28.0, "PBEsol": 25.1, "LDA": 23.1, "HSE06": 34.4}, {"member": "n = 3 (Zr15Hf14Sr3O61)", "note": "No value, for a reason that its own record gives."}]}, {"quantity": "the polarisation that reverses by the tetragonal structure, in μC/cm²", "methods_and_checks": ["DFT, from structures that the learned potential PET-MAD proposed. Each semilocal functional has its own relaxations, and any other method is a single point on those of r²SCAN+rVV10. The nearest checks against measurements follow, for r²SCAN+rVV10. The polarisation by the tetragonal route, against spontaneous ones inferred from Y-doped HfO2 films: 12% off on 3 values (mark 20%). This met our marks. That polarisation, against √3 times the remanent one of (111) HfO2 films with Ce, Y or Zr: 2.1 times as large on 5 values (mark 20%); the changes are 46% off; 2 of 2 go the right way. This missed our marks. A remanent value counts only the part of a film that is polar and switches."], "members": [{"member": "n = 0 (Hf16Zr16O64)", "r²SCAN+rVV10": 53.8, "r²SCAN": 52.0, "PBEsol": 54.5, "LDA": 56.7}, {"member": "n = 1 (Zr16Hf15SrO63)", "r²SCAN+rVV10": 48.4, "r²SCAN": 46.8, "PBEsol": 49.2, "LDA": 51.0}, {"member": "n = 2 (Hf15Zr15Sr2O62)", "note": "No value, as the reversed state relaxed to a structure nearer to the tetragonal phase."}, {"member": "n = 3 (Zr15Hf14Sr3O61)", "note": "No value, as the reversed state relaxed to a structure nearer to the cubic phase."}], "agreement": {"margin": 0.3, "all methods": {"on_each_member's_sign": {"agree": 2, "disagree": 0}, "on_each_pair's_order": {"agree": 1, "disagree": 0}}, "r²SCAN against r²SCAN+rVV10": {"on_each_member's_sign": {"agree": 2, "disagree": 0}, "on_each_pair's_order": {"agree": 1, "disagree": 0}, "mean_difference": -1.7, "mean_absolute_difference_as_percent_of_the_mean_size": 3.3, "mean_absolute_difference_in_changes_between_members_as_percent_of_their_mean_size": 3.7}, "PBEsol against r²SCAN+rVV10": {"on_each_member's_sign": {"agree": 2, "disagree": 0}, "on_each_pair's_order": {"agree": 1, "disagree": 0}, "mean_difference": 0.75, "mean_absolute_difference_as_percent_of_the_mean_size": 1.5, "mean_absolute_difference_in_changes_between_members_as_percent_of_their_mean_size": 1.9}, "LDA against r²SCAN+rVV10": {"on_each_member's_sign": {"agree": 2, "disagree": 0}, "on_each_pair's_order": {"agree": 1, "disagree": 0}, "mean_difference": 2.75, "mean_absolute_difference_as_percent_of_the_mean_size": 5.4, "mean_absolute_difference_in_changes_between_members_as_percent_of_their_mean_size": 5.6}}}, {"quantity": "the polarisation that reverses across the cation planes, in μC/cm²", "methods_and_checks": ["DFT, from structures that the learned potential PET-MAD proposed. Each semilocal functional has its own relaxations, and any other method is a single point on those of r²SCAN+rVV10. The nearest checks against measurements follow, for r²SCAN+rVV10. The polarisation by the tetragonal route, against spontaneous ones inferred from Y-doped HfO2 films: 12% off on 3 values (mark 20%). This met our marks. That polarisation, against √3 times the remanent one of (111) HfO2 films with Ce, Y or Zr: 2.1 times as large on 5 values (mark 20%); the changes are 46% off; 2 of 2 go the right way. This missed our marks. A remanent value counts only the part of a film that is polar and switches."], "members": [{"member": "n = 0 (Hf16Zr16O64)", "r²SCAN+rVV10": 67.3, "r²SCAN": 68.5, "PBEsol": 67.0, "LDA": 66.7}, {"member": "n = 1 (Zr16Hf15SrO63)", "r²SCAN+rVV10": 65.2, "r²SCAN": 66.4, "PBEsol": 65.1, "LDA": 65.0}, {"member": "n = 2 (Hf15Zr15Sr2O62)", "r²SCAN+rVV10": 62.4, "r²SCAN": 63.5, "PBEsol": 62.5, "LDA": 62.5}, {"member": "n = 3 (Zr15Hf14Sr3O61)", "note": "No value, as the reversed state relaxed to a structure nearer to the tetragonal phase."}], "agreement": {"margin": 0.3, "all methods": {"on_each_member's_sign": {"agree": 3, "disagree": 0}, "on_each_pair's_order": {"agree": 3, "disagree": 0}}, "r²SCAN against r²SCAN+rVV10": {"on_each_member's_sign": {"agree": 3, "disagree": 0}, "on_each_pair's_order": {"agree": 3, "disagree": 0}, "mean_difference": 1.17, "mean_absolute_difference_as_percent_of_the_mean_size": 1.8, "mean_absolute_difference_in_changes_between_members_as_percent_of_their_mean_size": 2.0}, "PBEsol against r²SCAN+rVV10": {"on_each_member's_sign": {"agree": 3, "disagree": 0}, "on_each_pair's_order": {"agree": 3, "disagree": 0}, "mean_difference": -0.1, "mean_absolute_difference_as_percent_of_the_mean_size": 0.3, "mean_absolute_difference_in_changes_between_members_as_percent_of_their_mean_size": 8.2}, "LDA against r²SCAN+rVV10": {"on_each_member's_sign": {"agree": 3, "disagree": 0}, "on_each_pair's_order": {"agree": 3, "disagree": 0}, "mean_difference": -0.233, "mean_absolute_difference_as_percent_of_the_mean_size": 0.5, "mean_absolute_difference_in_changes_between_members_as_percent_of_their_mean_size": 14.3}}}]}